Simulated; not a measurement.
{"material": "amorphous SiO₂/largely crystalline HfO₂ with an oxide layer of 50% Al and 50% W", "family": "dipole layers between amorphous silica and largely crystalline hafnia", "design": {"dopant": "Al", "codopant": "W", "share": 50}, "added_cations_1e14_per_cm2": {"Al": 3.63, "W": 3.63}, "method": "Learned potentials made this structure. NEP89 quenched the two films, and PET-MAD relaxed them, and then, with every mass set to 25 u, melted the middle of the stack at 5000 K, held it at 3200 K for 4.5 ps, cooled it to 1400 K in 9 ps and then to 100 K, and relaxed it. r²SCAN at 500 eV (PAW, Γ point, dipole correction) then relaxed it for up to 12 steps, towards 0.12 eV/Å. Atoms tagged 0 stayed where the potentials put them, and those tagged 2 moved as one body. The undoped stacks' and crystalline oxides' values were calculated beforehand in the DFT code, with the same PAW files. A threshold shift is the vacuum step of a blank, which is the same stack with a layer of HfO₂, less this stack's.", "check_against_measurements": "This method missed its check: for six elements, differences between mean shifts were 0.32 V off, where 0.25 was allowed and predicting no change gives 0.44. That supports a large change's direction, and not its size. The other quantities are unchecked. Measured with Al alone, in other stacks: +40 mV for each 10¹⁴/cm² (Suarez-Segovia et al., IEEE Electron Device Letters), and +0.12 V for 0.56 nm of its oxide (Zheng et al., IEEE Transactions on Electron Devices, 2022). No measured shift was compared for W.", "limits": "There is no silicon channel, gate metal or fixed charge, and the layer was put at the interface by hand. The potentials have no explicit long-range electrostatics. PET-MAD's energies favour large dipoles more than r²SCAN's do, so it probably exaggerates differences between layers. The slab's free faces can set its gap. The melt's height is fixed by an assumed volume for each oxide, which the added thickness mostly repeats.", "note": "This is one small glass. Its step scatters from glass to glass by 0.6 to 1.2 V, depending on the layer, so only the mean of many is a prediction. A state's shares are as the DFT code divides it among the atoms, and another division would give other shares.", "zero_of_the_shifts": "The blank only adds HfO₂ to HfO₂, which should shift nothing, yet its vacuum step lies 0.26 ± 0.05 V from that of the stack with no layer, for an unknown cause. So the zero of these shifts is unsure by about that much, and those from the blank were mostly more negative than the measured ones.", "threshold_shift_of_all_cells_V": {"mean": 0.095, "standard_error": 0.073, "cells": 124, "mean_from_the_stack_with_no_layer": 0.362}, "r2SCAN": {"vacuum_step_hafnia_less_silica_eV": -1.169, "slab_gap_eV": 3.302, "highest_filled_state_shares": {"Si": 0.06, "O": 0.94, "Hf": 0.0, "Al": 0.0, "W": 0.0}, "lowest_empty_state_shares": {"Si": 0.0, "O": 0.4, "Hf": 0.02, "Al": 0.02, "W": 0.57}, "threshold_shift_V": -0.672, "largest_force_left_eV_per_angstrom": 0.076, "dopants": {"Al": {"effective_coordination_number": 4.72, "oxygen_bond_angstrom": 1.841, "share_of_its_oxygens_on_Si": 0.12, "share_of_its_oxygens_on_Hf": 0.71}, "W": {"effective_coordination_number": 3.97, "oxygen_bond_angstrom": 1.802, "share_of_its_oxygens_on_Si": 0.0, "share_of_its_oxygens_on_Hf": 0.47}}, "Si_O_Si_bridges": 46, "oxygens_on_one_Si": 3, "O_O_bonds": 0}, "structure_from_the_learned_potentials": {"cell_angstrom": [10.5, 10.5, 30.0], "elements": "Si O O O O Si Si O O O Si O Si O O Si Si O Si Si O O O O O O O Si O O Si O O O O O O O Si O Si Si O O Si O Si O O O O Si O O O O Si O O O Si O O Si O O Si O O Si Si Si O O O O Hf O O Hf Hf O O O O O Hf O O O O O Hf O O O Hf O O O O O O Hf O O Hf Hf Hf O O O O O Hf O O Hf Hf Hf O O Hf O O Hf O O O O Hf Hf O O Hf O Hf O Hf Hf O Hf Hf O O Al O O Al O O Al O O O O W W Al O O O O O W W O O O O", "tags": "11111010010010001101010101001101001111001001101010010010000111100101101111211121121112111212112221221111212212122111111222222121212211222212222211111111111111111111111111", "positions_angstrom": [[8.59, 2.307, 13.716], [6.782, 7.779, 12.102], [2.136, 8.372, 11.073], [0.611, 9.784, 12.505], [7.169, 5.433, 17.131], [1.683, 9.349, 6.082], [9.306, 6.586, 9.818], [3.358, 4.165, 8.678], [4.925, 0.256, 5.84], [8.98, 7.784, 10.825], [9.61, 0.079, 6.267], [5.833, 0.377, 8.307], [3.334, 1.973, 11.602], [0.012, 7.313, 8.959], [5.95, 8.423, 5.51], [5.747, 9.278, 8.577], [7.704, 1.192, 9.747], [2.453, 3.25, 12.046], [7.364, 8.308, 6.355], [6.126, 1.378, 12.288], [2.105, 6.207, 7.926], [0.488, 4.778, 12.792], [8.967, 1.576, 6.089], [2.986, 9.737, 14.853], [4.511, 8.769, 7.631], [5.444, 8.971, 10.098], [7.072, 8.589, 7.938], [4.584, 9.181, 6.037], [8.109, 10.253, 10.003], [2.762, 0.49, 11.897], [1.116, 0.447, 8.387], [4.733, 2.148, 12.391], [8.209, 4.13, 6.779], [3.106, 8.949, 5.359], [8.856, 6.411, 13.018], [2.733, 6.007, 12.41], [6.913, 1.945, 10.952], [5.904, 10.291, 12.316], [8.014, 2.541, 7.011], [8.266, 6.064, 8.679], [8.362, 7.786, 12.316], [0.682, 6.831, 7.554], [0.907, 7.991, 6.476], [9.454, 1.213, 12.925], [5.654, 8.818, 11.695], [1.533, 2.036, 8.372], [9.879, 10.195, 13.415], [8.243, 2.182, 8.583], [1.558, 5.015, 10.329], [2.145, 10.183, 7.394], [6.48, 2.259, 6.603], [1.686, 9.902, 11.336], [10.131, 0.107, 7.824], [10.202, 5.732, 6.898], [6.977, 1.8, 13.663], [7.892, 6.78, 6.185], [8.597, 5.654, 7.129], [3.987, 2.076, 7.412], [8.492, 9.428, 5.947], [9.392, 5.234, 10.777], [1.833, 4.738, 11.922], [3.669, 6.507, 10.056], [8.666, 3.764, 13.054], [5.31, 1.259, 7.044], [0.48, 10.253, 5.388], [3.611, 1.976, 10.005], [3.064, 2.584, 8.611], [1.154, 10.459, 9.917], [4.336, 8.088, 12.252], [2.675, 5.5, 9.245], [3.226, 7.242, 11.462], [9.449, 5.052, 12.402], [5.152, 2.708, 18.764], [6.682, 6.788, 14.779], [1.939, 9.318, 22.827], [0.042, 0.191, 21.038], [7.064, 3.864, 18.478], [5.716, 8.229, 19.461], [8.938, 9.318, 22.825], [3.828, 9.376, 19.493], [9.519, 0.515, 16.689], [3.689, 8.992, 24.64], [9.462, 6.878, 15.538], [5.416, 0.136, 18.881], [10.373, 9.045, 17.404], [1.935, 1.345, 22.625], [10.406, 4.05, 19.009], [0.391, 5.33, 20.816], [0.653, 7.734, 20.396], [5.438, 4.066, 22.826], [5.49, 5.134, 19.213], [8.939, 4.07, 22.829], [0.088, 9.378, 19.541], [4.622, 6.451, 16.78], [3.688, 1.299, 24.58], [0.187, 6.551, 24.59], [3.69, 10.43, 23.109], [8.895, 2.721, 18.458], [7.189, 6.55, 24.585], [1.94, 4.069, 22.824], [3.804, 0.185, 21.026], [7.176, 0.181, 20.858], [0.626, 4.016, 17.017], [5.443, 1.516, 20.478], [0.191, 3.74, 24.639], [10.25, 6.258, 18.226], [5.438, 7.845, 24.216], [0.187, 10.432, 23.11], [5.327, 6.607, 20.548], [7.187, 3.74, 24.641], [3.651, 2.652, 20.747], [0.188, 8.993, 24.639], [8.936, 1.346, 22.629], [7.109, 2.749, 20.389], [3.656, 4.133, 19.292], [3.442, 7.798, 20.59], [3.493, 3.608, 17.052], [8.789, 1.58, 20.405], [9.114, 6.551, 20.5], [8.938, 7.846, 24.216], [8.94, 6.597, 22.631], [3.69, 6.549, 24.588], [5.438, 2.594, 24.215], [5.436, 1.345, 22.629], [0.188, 1.299, 24.582], [1.867, 1.574, 20.518], [7.186, 8.991, 24.64], [8.607, 4.939, 19.432], [5.436, 6.593, 22.632], [7.487, 8.12, 17.324], [8.938, 2.594, 24.215], [1.937, 7.847, 24.219], [0.024, 2.633, 20.552], [7.187, 6.064, 21.094], [0.189, 5.184, 23.116], [5.439, 9.316, 22.823], [3.689, 5.183, 23.114], [7.189, 1.298, 24.586], [7.212, 9.526, 18.736], [7.189, 5.182, 23.114], [1.937, 6.597, 22.635], [1.938, 2.594, 24.211], [7.19, 10.432, 23.112], [3.688, 3.74, 24.639], [3.564, 5.357, 21.014], [4.74, 2.282, 17.048], [0.677, 1.351, 17.354], [6.417, 2.908, 16.7], [2.034, 6.561, 20.67], [1.879, 3.078, 19.039], [2.59, 5.978, 18.809], [6.903, 1.527, 15.724], [10.127, 10.22, 14.999], [9.028, 0.188, 18.868], [3.304, 1.086, 17.197], [8.716, 9.114, 13.143], [6.382, 6.908, 16.443], [1.812, 2.674, 16.73], [3.074, 6.922, 17.383], [5.163, 1.036, 15.68], [3.278, 8.746, 17.585], [7.513, 0.267, 16.848], [1.925, 10.345, 19.374], [8.68, 2.049, 15.335], [4.009, 10.014, 16.169], [0.012, 7.281, 16.802], [8.667, 8.355, 19.773], [5.347, 8.857, 16.029], [1.807, 2.462, 15.042], [1.7, 6.947, 16.262]]}, "structure_after_r2SCAN": {"cell_angstrom": [10.5, 10.5, 30.0], "elements": "Si O O O O Si Si O O O Si O Si O O Si Si O Si Si O O O O O O O Si O O Si O O O O O O O Si O Si Si O O Si O Si O O O O Si O O O O Si O O O Si O O Si O O Si O O Si Si Si O O O O Hf O O Hf Hf O O O O O Hf O O O O O Hf O O O Hf O O O O O O Hf O O Hf Hf Hf O O O O O Hf O O Hf Hf Hf O O Hf O O Hf O O O O Hf Hf O O Hf O Hf O Hf Hf O Hf Hf O O Al O O Al O O Al O O O O W W Al O O O O O W W O O O O", "tags": "11111010010010001101010101001101001111001001101010010010000111100101101111211121121112111212112221221111212212122111111222222121212211222212222211111111111111111111111111", "positions_angstrom": [[8.543, 2.4, 13.542], [6.776, 7.756, 11.979], [2.104, 8.333, 11.122], [0.534, 9.791, 12.475], [7.132, 5.992, 16.964], [1.683, 9.349, 6.082], [9.295, 6.631, 9.805], [3.358, 4.165, 8.678], [4.925, 0.256, 5.84], [9.01, 7.823, 10.829], [9.61, 0.079, 6.267], [5.833, 0.377, 8.307], [3.281, 1.937, 11.583], [0.012, 7.313, 8.959], [5.95, 8.423, 5.51], [5.747, 9.278, 8.577], [7.665, 1.173, 9.714], [2.385, 3.209, 12.003], [7.364, 8.308, 6.355], [6.072, 1.367, 12.254], [2.105, 6.207, 7.926], [0.458, 4.794, 12.773], [8.967, 1.576, 6.089], [2.938, 10.337, 14.792], [4.511, 8.769, 7.631], [5.388, 9.003, 10.092], [7.072, 8.589, 7.938], [4.584, 9.181, 6.037], [8.071, 10.235, 9.963], [2.719, 0.456, 11.884], [1.116, 0.447, 8.387], [4.67, 2.113, 12.386], [8.209, 4.13, 6.779], [3.106, 8.949, 5.359], [8.842, 6.45, 13.015], [2.746, 5.959, 12.412], [6.827, 1.914, 10.895], [5.893, 10.276, 12.33], [8.014, 2.541, 7.011], [8.266, 6.064, 8.679], [8.338, 7.82, 12.299], [0.682, 6.831, 7.554], [0.907, 7.991, 6.476], [9.383, 1.266, 12.789], [5.633, 8.812, 11.68], [1.533, 2.036, 8.372], [9.793, 10.265, 13.345], [8.243, 2.182, 8.583], [1.552, 5.02, 10.322], [2.145, 10.183, 7.394], [6.48, 2.259, 6.603], [1.642, 9.867, 11.331], [10.131, 0.107, 7.824], [10.202, 5.732, 6.898], [6.949, 1.884, 13.572], [7.892, 6.78, 6.185], [8.597, 5.654, 7.129], [3.987, 2.076, 7.412], [8.492, 9.428, 5.947], [9.417, 5.289, 10.739], [1.812, 4.718, 11.915], [3.666, 6.504, 10.062], [8.581, 3.822, 12.835], [5.31, 1.259, 7.044], [0.48, 10.253, 5.388], [3.601, 1.949, 9.996], [3.064, 2.584, 8.611], [1.146, 10.421, 9.901], [4.33, 8.066, 12.26], [2.675, 5.5, 9.245], [3.218, 7.215, 11.479], [9.438, 5.114, 12.348], [5.141, 3.335, 18.656], [6.691, 7.472, 14.679], [1.916, 9.992, 22.73], [0.022, 0.848, 20.942], [7.062, 4.479, 18.367], [5.682, 8.862, 19.384], [8.914, 9.992, 22.728], [3.804, 10.011, 19.416], [9.53, 0.923, 16.558], [3.666, 9.666, 24.543], [9.462, 7.446, 15.437], [5.386, 0.766, 18.783], [10.408, 9.59, 17.362], [1.912, 2.02, 22.528], [10.394, 4.691, 18.898], [0.373, 5.975, 20.715], [0.638, 8.37, 20.316], [5.415, 4.741, 22.728], [5.47, 5.755, 19.115], [8.916, 4.744, 22.732], [0.077, 10.008, 19.47], [4.61, 7.087, 16.693], [3.665, 1.973, 24.483], [0.164, 7.226, 24.493], [3.667, 11.105, 23.012], [8.897, 3.366, 18.396], [7.165, 7.224, 24.488], [1.916, 4.744, 22.727], [3.78, 0.836, 20.925], [7.163, 0.826, 20.746], [0.622, 4.625, 16.904], [5.429, 2.162, 20.374], [0.168, 4.414, 24.542], [10.291, 6.846, 18.118], [5.415, 8.52, 24.118], [0.164, 11.107, 23.013], [5.302, 7.229, 20.448], [7.164, 4.414, 24.544], [3.633, 3.306, 20.64], [0.164, 9.668, 24.542], [8.913, 2.021, 22.532], [7.096, 3.382, 20.286], [3.636, 4.757, 19.17], [3.415, 8.433, 20.494], [3.498, 4.223, 16.948], [8.793, 2.222, 20.292], [9.091, 7.186, 20.403], [8.914, 8.52, 24.119], [8.916, 7.272, 22.534], [3.666, 7.224, 24.49], [5.414, 3.269, 24.118], [5.413, 2.019, 22.532], [0.165, 1.974, 24.485], [1.85, 2.217, 20.42], [7.163, 9.666, 24.543], [8.578, 5.603, 19.298], [5.413, 7.267, 22.535], [7.456, 8.678, 17.282], [8.915, 3.269, 24.118], [1.914, 8.521, 24.122], [0.016, 3.291, 20.462], [7.165, 6.703, 20.994], [0.166, 5.859, 23.019], [5.416, 9.991, 22.726], [3.666, 5.858, 23.017], [7.166, 1.973, 24.489], [7.19, 10.139, 18.674], [7.166, 5.856, 23.017], [1.914, 7.272, 22.538], [1.915, 3.269, 24.114], [7.166, 11.107, 23.015], [3.665, 4.415, 24.542], [3.53, 5.993, 20.908], [4.739, 2.883, 16.945], [0.634, 1.925, 17.055], [6.464, 3.419, 16.609], [2.014, 7.197, 20.578], [1.857, 3.655, 18.895], [2.568, 6.604, 18.703], [6.895, 1.988, 15.67], [10.045, 10.422, 14.922], [9.046, 0.811, 18.757], [3.273, 1.714, 17.103], [8.633, 9.175, 13.11], [6.373, 7.51, 16.347], [1.812, 3.292, 16.602], [3.06, 7.542, 17.284], [5.14, 1.611, 15.615], [3.222, 9.368, 17.513], [7.509, 0.766, 16.799], [1.899, 10.989, 19.28], [8.685, 2.365, 15.167], [3.964, 10.616, 16.107], [0.038, 7.852, 16.68], [8.657, 8.992, 19.694], [5.31, 9.476, 15.96], [1.885, 3.173, 14.906], [1.723, 7.537, 16.124]]}, "run_times": ["melt and quench of 2 cells with the learned potential PET-MAD, 64 runs (170 atoms): 2,884 to 5,459 s each on 4 vCPUs (AMD EPYC).", "r²SCAN relaxation, 127 runs (170 atoms): 126 to 1,342 s each on 16 vCPUs (AMD EPYC, Intel Xeon).", "HSE06 single point, 4 runs (170 atoms): 478 to 1,537 s each on 16 vCPUs (AMD EPYC, Intel Xeon)."]}